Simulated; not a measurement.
{"formula": "Y2Mo3O12", "space_group": "Pba2", "property": "band gap", "method": {"name": "HSE06, without phonons or spin–orbit coupling, but for the values that name the coupling", "program": "dft"}, "notes": ["Coordinates of k are in the reciprocal axes of the conventional cell.", "The remaining notes are on the crystal's structure and ground state.", "A real form can lie above another if it is made at high pressure or temperature. DFT can also misrank two forms, as r²SCAN puts rutile above anatase, and hcp Co above bcc."], "caution": "The crystal's structure or ground state is in some doubt; see the notes after the results.", "structure": {"cell": {"a": 10.319, "b": 10.353, "c": 10.601}, "sites": [["Y", "4c", 0.0067, 0.1876, 0], ["Y", "4c", 0.1878, 0.5038, 0.4744], ["Mo", "4c", 0.0026, 0.7937, 0.38], ["Mo", "4c", 0.205, 0.5119, 0.0936], ["Mo", "4c", 0.2422, 0.7563, 0.7368], ["O", "4c", 0.0065, 0.3726, 0.4284], ["O", "4c", 0.0224, 0.1951, 0.2166], ["O", "4c", 0.1188, 0.1168, 0.4566], ["O", "4c", 0.1141, 0.3854, 0.0278], ["O", "4c", 0.122, 0.8291, 0.8306], ["O", "4c", 0.1279, 0.9945, 0.0476], ["O", "4c", 0.1446, 0.1807, 0.837], ["O", "4c", 0.1546, 0.665, 0.0419], ["O", "4c", 0.1589, 0.8475, 0.4185], ["O", "4c", 0.1695, 0.6421, 0.6363], ["O", "4c", 0.1823, 0.3746, 0.6427], ["O", "4c", 0.1921, 0.5105, 0.2583]], "relaxed_in": "r²SCAN", "starting_structure": "a measured one from the Crystallography Open Database"}, "values": {"band_gap_eV": 5.03, "gap_type": "indirect, but nearly direct", "valence_top_at": "zone-boundary point k = (0, 0.5, 0)", "conduction_bottom_at": "Γ", "least_direct_gap_eV": 5.05, "least_direct_gap_at": "Γ", "band_gap_with_spin_orbit_eV": 5.03}, "measured": ["Measured on Y2Mo3O12 (phase not stated): optical gap 4.1 eV (undoped, sol-gel sample, absorbs water, optical absorption)."], "ground_state": {"method": "r²SCAN", "program": "dft", "energy_above_hull_meV_per_atom": 7, "band_gap_eV": 3.98, "magnetic_order": "none"}, "notes_on_the_results": {"notes": ["Spin–orbit coupling doesn't change the gap in r²SCAN on this structure, and so is taken not to change HSE06's.", "The remaining notes are on the crystal's structure and ground state.", "The crystal lies 7 meV per atom above another structure of this formula, one built by analogy with a form of Sm₂Mo₃O₁₂, in space group C2/c."], "on_the_method": {"known_error": "In our tests on 35 oxides of early transition metals to which it gave over 4 eV, HSE06's gap was always wider than the measured one, mostly an edge of absorption, by 1.0 eV on average."}}, "run_times": {"this_property": ["HSE06 single point with band energies (68 atoms, 4 k-points, bands at 5 k-points): 1.7 min on 32 vCPUs (Intel Xeon).", "r²SCAN+SOC single point with band energies (68 atoms, 3×3×3 k-mesh, with a search for the band edges over many further k-points): 17 min on 16 vCPUs (AMD EPYC).", "Together these used 5.4 vCPU-hours.", "Of these, the runs added for a study of the band edges with spin–orbit coupling (methods run: r²SCAN+SOC) used 4.5 vCPU-hours.", "A calculation may also rest on runs that weren't added for it."]}}